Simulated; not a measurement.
{"formula": "NdYI6", "space_group": "C2", "property": "band gap", "method": {"name": "HSE06, without phonons or spin–orbit coupling, but for the values that name the coupling", "program": "our DFT code", "known_error": "In our tests on six semiconductors with 4f electrons in the core, HSE06's gap was narrower than the measured one, mostly an edge of absorption, by 0.35 eV on average and by up to 0.6."}, "notes": ["Real 4f levels can lie within the gap, and absorb light below it.", "Coordinates of k are in the reciprocal axes of the conventional cell.", "The remaining notes are on the crystal's structure and ground state.", "Nd is calculated as trivalent, with its 4f electrons held in the core, so their moment and levels are left out. Its PAW file is pslibrary's, regenerated with an added f projector that was set by agreement with VASP.", "The ground state's values with spin–orbit coupling are our DFT code's without it, plus the changes that VASP finds in r²SCAN, since our DFT code can't add it with our PAW files that hold 4f electrons in the core."], "caution": "The crystal's structure or ground state is in some doubt; see the notes after the results.", "structure": {"cell": {"a": 7.618, "b": 13.184, "c": 7.458, "beta": 109.89}, "sites": [["Nd", "2a", 0, 0, 0], ["Y", "2a", 0, 0.333, 0], ["I", "4c", 0.2415, 0.1708, 0.2559], ["I", "4c", 0.2401, 0.334, 0.7497], ["I", "4c", 0.2474, 0.4938, 0.2522]], "relaxed_in": "r²SCAN+rVV10", "starting_structure": "a calculated one from the Open Quantum Materials Database"}, "values": {"band_gap_eV": 3.42, "gap_type": "indirect, but nearly direct", "valence_top_at": "Γ", "conduction_bottom_at": "zone-boundary point k = (0, 1, 0)", "least_direct_gap_eV": 3.45, "least_direct_gap_at": "zone-boundary point k = (0, 1, 0)", "band_gap_with_spin_orbit_eV": 3.11, "least_direct_gap_with_spin_orbit_eV": 3.32}, "ground_state": {"method": "r²SCAN+rVV10", "program": "our DFT code", "energy_above_hull_meV_per_atom": 26, "band_gap_eV": 2.87, "band_gap_with_spin_orbit_eV": 2.56, "magnetic_order_without_4f_moments": "none"}, "notes_on_the_results": {"notes": ["The gap with spin–orbit coupling is HSE06's, less the 0.31 eV that the coupling takes from the gap in VASP's r²SCAN on this structure. That is only an estimate, and may be too wide, since VASP's band edges weren't searched for. The least direct gap with it is estimated in the same way. The coupling can't be added in our DFT code, since our PAW files with 4f electrons in the core are only scalar-relativistic.", "The remaining notes are on the crystal's structure and ground state.", "The ground state's band edges weren't searched for again with spin–orbit coupling, so its gap with that may be too wide."]}, "run_times": {"this_property": ["Our DFT code, HSE06 single point with band energies (8 atoms, 3×3×3 k-mesh, bands at 5 k-points): 3.5 min on 16 vCPUs (Intel Xeon)."]}}